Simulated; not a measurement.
{"formula": "Ca3GaSb3", "space_group": "Cmce", "property": "refractive index and optical absorption", "method": {"name": "r²SCAN with spin–orbit coupling, by independent particles, with the shift that would give HSE06's gap without the coupling, and without excitons, local fields or phonons", "program": "dft"}, "notes": ["Optical spectrum by independent particles, in the DFT code with r²SCAN and spin–orbit coupling, on the structure that r²SCAN+rVV10 relaxed, without excitons, local fields or phonons. Each transition is smeared by 0.1 eV, which limits how well an onset is placed.", "The remaining notes are on the crystal's structure and ground state.", "The ground state's band edges weren't searched for again with spin–orbit coupling, so its gap with that may be too wide. The ground state's two gaps alone don't show whether spin–orbit coupling has inverted the bands."], "caution": "Some of these results are doubtful; see the notes after them.", "structure": {"cell": {"a": 19.728, "b": 6.582, "c": 12.894}, "sites": [["Ca", "8f", 0, 0.1981, 0.1411], ["Ca", "16g", 0.1768, 0.2056, 0.8733], ["Ga", "8d", 0.4111, 0, 0], ["Sb", "8f", 0, 0.2179, 0.3859], ["Sb", "16g", 0.1626, 0.2263, 0.6274]], "relaxed_in": "r²SCAN+rVV10", "starting_structure": "a calculated one from the Alexandria database"}, "values": {"refractive_index_at_589_nm": null, "onset_of_direct_absorption_at_1_per_μm_eV": null}, "ground_state": {"method": "r²SCAN+rVV10", "program": "dft", "energy_above_hull_meV_per_atom": 16, "magnetic_order": "none"}, "notes_on_the_results": {"notes": ["Since the unshifted direct gap with the coupling is so narrow, none of the figures in these notes is given as a value.", "Every transition is moved up by 0.22 eV, which without the coupling would make the least direct gap 0.38 eV, as in HSE06. The coupling narrows r²SCAN's least direct gap by 0.15 eV, to 0.01 eV, which the shift makes 0.23 eV. It narrows r²SCAN's band gap by 0.15 eV, and the same change turns the 0.38 eV in HSE06 into 0.23 eV.", "Averaged over polarisations, absorption reaches 1 per μm (10⁴ cm⁻¹) at 1.02 eV, which is 0.79 eV above the band gap of 0.23 eV, and 10 per μm at 1.72 eV. At 589 nm (2.10 eV) it is 19 per μm. Direct absorption that is under 1 per μm, but can still matter in a thick piece, begins at the least direct gap of 0.23 eV.", "Some polarisation reaches 1 per μm at 0.99 eV, and at 1.32 eV all of them do, a spread of 0.33 eV. By axis, it is first reached at 1.32 eV along a, 1.00 eV along b and 0.99 eV along c.", "Up to 7 eV, the mean ε₂, smoothed by 0.1 eV, has peaks of 0.38 at 0.4 eV and 14 at 3.5 eV.", "With the ions held, the mean permittivity is 11.49 in the static limit, for a long-wave index of 3.39 and a birefringence of 0.073. At 589 nm the mean refractive index is 4.03 (4.18 along a, 3.99 along b and 3.90 along c), with a birefringence of 0.280. That photon's energy lies above the direct gap, so the index there is the real part of a complex one, and can change fast with the wavelength. The mean index doesn't rise from 656 nm to 486, where it is 3.96 and 3.81, so it has no Abbe number.", "Sunlight (AM1.5G) offers 69.0 mA/cm² above the band gap of 0.23 eV, of which a film 500 nm thick on a mirror, with no reflection at its front, absorbs 50.7. With only the radiative loss of a perfect absorber with that gap, the film's efficiency would be 1.5%.", "Without the coupling, by the same functional and shift, absorption would reach 1 per μm at 1.15 eV, which is 0.77 eV above its band gap of 0.38 eV; the spread between polarisations would be 0.22 eV; at 589 nm the absorption would be 18 per μm and the index 4.05; the film's efficiency would be 5.7%.", "The shift exceeds the unshifted direct gap with the coupling, so the strength of the absorption near the edge is uncertain. With the coupling the unshifted direct gap is under 0.15 eV. In this sum one k-point at so narrow a gap stands for its whole cell of the mesh, or is missed, so the absorption near the edge and the permittivity can be out several times over.", "The remaining notes are on the crystal's structure and ground state.", "Another structure of this formula, one built by analogy with a form of Ca₃AlSb₃, in space group Pnma, lies 14 meV per atom below the crystal.", "In r²SCAN+rVV10, a gap as narrow as this crystal's is often half the real one, or less."], "on_the_method": {"known_error": "Our tests don't cover a spectrum that fails its checks."}}, "run_times": {"this_property": ["r²SCAN single point (28 atoms, 12 k-points): 37 s on 4 vCPUs (Intel Xeon).", "r²SCAN single point (28 atoms, 48 k-points): 21 s on 16 vCPUs (AMD EPYC).", "r²SCAN single point with band energies, 2 runs (28 atoms, 45 k-points): 10 s (bands at 4 k-points) and 78 s (bands at 49 k-points) on 16 vCPUs.", "HSE06 single point with band energies, 3 runs (28 atoms, 12 k-points): from 31 s to 71 s (both of those: bands at 4 k-points) on 32 vCPUs, summing to 2.5 min.", "r²SCAN+SOC single point with band energies (28 atoms, 24 k-points, with a search for the band edges over many further k-points): 6.8 min on 16 vCPUs (Intel Xeon).", "r²SCAN+SOC ground state and band symmetries (28 atoms, 32 k-points): 13 min on 16 vCPUs (Intel Xeon).", "r²SCAN+SOC single point with independent-particle optics (28 atoms, 45 k-points, 360-point k-mesh for the optics, 764 bands): 12 min on 16 vCPUs (AMD EPYC).", "r²SCAN single point with independent-particle optics, 2 runs (28 atoms, 382 bands): 99 s (45 k-points, 360-point k-mesh for the optics) and 2.8 min (48 k-points, k·p interpolation between the k-points) on 16 vCPUs.", "Together these used 11 vCPU-hours."]}}